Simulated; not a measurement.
{"film": "amorphous As₂Se₃", "guest": "Os", "charge": "0", "method": "Plane-wave PAW DFT in our DFT code, at Γ, in fixed periodic cells with one added atom of the guest. Many starts were proposed by a learned potential, and r²SCAN found every structure here, with a cutoff of 330 eV, coarse grids and a held total spin. Energies are single points at those structures, with a free spin and the program's search for lower electronic states, in r²SCAN, r²SCAN+rVV10 and PBEsol at 570 eV, and in HSE06 and DD-PBE0 at 510 eV. (The cutoffs are smooth, and the program's warnings quote their upper ends, 10% higher.) Another method may prefer another site, spin or path than r²SCAN's. DD-PBE0 is PBE0 with 1/ε∞ of exact exchange, here 0.13. A full shell with a wide gap was tested for a magnetic state only in r²SCAN. There is no spin–orbit coupling, and no thermal or zero-point term. A cell's highest filled and lowest empty Kohn–Sham levels are given where they lie at the guest, shifted for its images, which can put them outside the gap.", "cells": "The film is modelled by 6 periodic cells, with no surface, which were chosen from 10 for a low energy and a wide gap. First a learned NEP potential quenched them from the melt at a median rate of about 0.5 K/ps under 0.3 GPa, and the learned PET-MAD-S 1.6 annealed those. r²SCAN, in an earlier build of our DFT code, then aged each by keeping whichever of over 100 local disturbances lowered it, and r²SCAN+rVV10 relaxed it to zero stress. This record uses 2 of them.", "check_against_measurements": "This film and charge haven't been checked. In the method's main check, which it missed, singly charged ions' barriers in SiO₂ and As₂Se₃ were about a quarter too low. Six looser comparisons were from 56% too low to 31% too high, and four disputed or doubtful measurements were missed by factors of 2 to 9.", "known_errors": "Cells' barriers scatter by a median 21% of their mean. A missed chain leaves a barrier too high, and a missed site too low. Searched twice as hard from another seed, 11 barriers under 2.8 eV moved by a mean of 7% (37% at worst). Higher ones are usually too high: 11 moved by a mean of 12% (39% at worst), mostly downwards. The RPA, at r²SCAN's structures, differed from 113 full shells' barriers by a mean of 4%, and VASP's r²SCAN from 14 barriers by 1%. In cells four times as large, 9 barriers at charge +1 moved by a mean of 1.4%, and 3 other saddles weren't found again. Real films have rarer and deeper traps, and other defects, than a few small cells do.", "film_alone": {"atoms_in_a_cell": {"As": 42, "Se": 63}, "density_g_per_cm3": 4.47, "r²SCAN_permittivity_at_Γ_as_a_median_of_three_cells": {"static": 10.57, "optical": 7.47}, "gap_at_Γ_eV": {"r²SCAN": 1.52, "r²SCAN+rVV10": 1.5, "PBEsol": 1.23, "HSE06": 2.0, "DD-PBE0": 2.0}, "flaws_summed_over_these_cells": {"As with 4 bonds": 1, "Se with 3 bonds": 2, "Se with 1 bonds": 1}}, "definitions": "A cell's barrier is the highest top on the lowest chain of hops found that takes the guest from its lowest site to a site at least 10 Å away, and counts from the lowest site. The search, in r²SCAN, pulled the guest from the low sites in many directions, ran elastic bands between some of them, converged the saddles that mattered, and relaxed to both sides of each. The other methods were run only at the first site and r²SCAN's one or two highest tops, so they can miss their own highest. It's that atom's own barrier, with no field and no other defect. The charge is the whole cell's, and the barrier has no correction for its images. The film's strain energy is that of its atoms as they stand, with the guest taken away, over the untouched film. Its lasting change compares the last site with the first, each emptied and relaxed. Two of the film's atoms count as bonded up to 0.33 Å over their covalent radii's sum, unless both are Si, Ge, B or P and they share two or more N, O or C neighbours. A bond is listed as broken or made only if their distance also changes by over 0.5 Å, and a metal's contacts with metals, Si or Ge aren't listed.", "this_charge's_mean_energy_over_the_stablest_at_mid-gap_eV": {"r²SCAN": 0.0, "HSE06": 0.0}, "mean_barrier_eV": {"r²SCAN": 3.15, "r²SCAN+rVV10": 3.09, "PBEsol": 2.51, "HSE06": 3.44, "DD-PBE0": 3.11}, "methods_spread_percent_of_r²SCAN's": 30, "methods_agree_on_the_cells'_order": false, "rates": {"about": "log₁₀ of the rate a second of such a move, from each method's mean barrier, with an assumed prefactor of 10¹³ a second, no field, and the film and the charge unchanged. An error of 0.2 eV is 1.5 powers of ten at 400 °C.", "100 °C": {"r²SCAN": -29.5, "r²SCAN+rVV10": -28.7, "PBEsol": -20.9, "HSE06": -33.5, "DD-PBE0": -29.0, "r²SCAN's_slowest_and_fastest_cells": [-30.3, -28.7]}, "400 °C": {"r²SCAN": -10.6, "r²SCAN+rVV10": -10.1, "PBEsol": -5.8, "HSE06": -12.8, "DD-PBE0": -10.3, "r²SCAN's_slowest_and_fastest_cells": [-11.0, -10.1]}}, "by_cell": {"cell 1": {"search": "213 pulls (77 of them drawing together atoms of the film that had lost a bond) and 7 bands met 236 sites and 6 converged saddles, in 14,128 force calls, of which the last 8,164 gained little or nothing.", "barrier_eV": {"r²SCAN": 3.09, "r²SCAN+rVV10": 3.05, "PBEsol": 2.89, "HSE06": 3.48, "DD-PBE0": 3.2}, "r²SCAN": {"lowest_site": {"film's_bonds_changed": {"broken": {"As–Se": 1}}, "neighbours_Å": "Se 2.41, As 2.41, As 2.44, Se 2.47, Se 2.49, Se 2.56", "guest's_Bader_charge_e": 0.24, "cell's_moment_μB": 0, "highest_filled_level": {"over_the_film's_valence_edge_eV": 0.21, "share_on_the_guest": 0.18}, "film's_strain_energy_eV": 2.36, "atoms_within_3.6_Å_of_the_guest_xyz": "Se 2.04 -0.08 -1.29; As -1.00 1.12 -1.89; As 0.36 2.20 0.99; Se 0.87 -1.25 1.95; Se -1.29 -2.09 -0.41; Se -1.68 1.05 1.62"}, "highest_top": {"distance_from_the_lowest_site_Å": 4.2, "film's_bonds_changed_since_then": {"broken": {"As–Se": 5}, "made": {"As–Se": 2}}, "neighbours_Å": "Se 2.38, Se 2.45, As 2.48, As 2.52, Se 2.58, Se 2.83", "guest's_Bader_charge_e": 0.27, "cell's_moment_μB": 0.0, "guest's_Hirshfeld_moment_μB": 0.27, "lowest_empty_level": {"over_the_film's_valence_edge_eV": 1.14, "share_on_the_guest": 0.2}, "film's_strain_energy_eV": 4.59, "atoms_within_3.6_Å_of_the_guest_xyz": "Se 0.65 -2.28 -0.25; Se -2.13 0.34 1.15; As 1.50 1.80 0.81; As -0.97 0.53 -2.26; Se 1.36 0.47 -2.13; Se -0.39 2.81 0.03"}, "hops": [{"top_eV": 3.09, "top_is": "the highest point of a pull or a band, as no saddle converged", "neighbours_at_the_top_Å": "Se 2.38, Se 2.45, As 2.48, As 2.52, Se 2.58, Se 2.83", "next_site_eV": 0.62, "neighbours_there_Å": "As 2.30, As 2.50, Se 2.51, Se 2.52, Se 2.55, Se 2.56", "guest_moves_Å": 4.0, "film's_largest_move_Å": 2.4, "lesser_sites_passed": 6}, {"top_eV": 2.84, "top_is": "the highest point of a pull or a band, as no saddle converged", "neighbours_at_the_top_Å": "As 2.40, As 2.47, Se 2.51, Se 2.54, As 2.72, Se 2.73", "next_site_eV": 1.25, "neighbours_there_Å": "As 2.45, As 2.51, As 2.52, Se 2.52, As 2.55, Se 2.58, Se 2.63", "guest_moves_Å": 3.8, "film's_largest_move_Å": 3.2, "lesser_sites_passed": 3}, {"top_eV": 2.54, "neighbours_at_the_top_Å": "As 2.48, Se 2.48, Se 2.49, As 2.51, As 2.58, As 2.60, As 3.19", "next_site_eV": 1.13, "neighbours_there_Å": "As 2.33, As 2.34, Se 2.38, Se 2.44, As 2.49", "guest_moves_Å": 2.2, "film's_largest_move_Å": 2.7, "lesser_sites_passed": 3}, {"top_eV": 2.56, "top_is": "the highest point of a pull or a band, as no saddle converged", "neighbours_at_the_top_Å": "As 2.34, As 2.41, Se 2.58, Se 2.59, Se 2.69, As 2.93, As 3.04", "next_site_eV": 1.22, "neighbours_there_Å": "As 2.34, As 2.48, Se 2.50, Se 2.52, Se 2.56, As 2.58", "guest_moves_Å": 1.2, "film's_largest_move_Å": 1.4}, {"top_eV": 2.4, "top_is": "the highest point of a pull or a band, as no saddle converged", "neighbours_at_the_top_Å": "As 2.38, As 2.38, Se 2.44, Se 2.47, As 2.51, Se 3.01", "next_site_eV": 1.07, "neighbours_there_Å": "As 2.36, As 2.44, Se 2.48, As 2.50, As 2.51, Se 2.59", "guest_moves_Å": 1.3, "film's_largest_move_Å": 2.0, "lesser_sites_passed": 3}, {"top_eV": 2.84, "top_is": "the highest point of a pull or a band, as no saddle converged", "neighbours_at_the_top_Å": "As 2.34, As 2.40, As 2.44, Se 2.45, As 2.48, Se 3.04, Se 3.08", "next_site_eV": 2.24, "neighbours_there_Å": "As 2.40, Se 2.43, As 2.44, As 2.45, As 2.53, Se 2.62, Se 3.09", "guest_moves_Å": 1.3, "film's_largest_move_Å": 1.7}], "film's_bonds_changed_at_the_end": {"broken": {"As–Se": 17, "As–As": 2, "Se–Se": 1}, "made": {"As–Se": 14, "As–As": 1, "Se–Se": 3}}, "lasting_change_in_the_film_eV": 2.29}}, "cell 2": {"search": "192 pulls (64 of them drawing together atoms of the film that had lost a bond) and 4 bands met 235 sites and 9 converged saddles, in 13,386 force calls, of which the last 8,702 gained little or nothing.", "barrier_eV": {"r²SCAN": 3.21, "r²SCAN+rVV10": 3.14, "PBEsol": 2.13, "HSE06": 3.4, "DD-PBE0": 3.01}, "r²SCAN": {"lowest_site": {"film's_bonds_changed": {"broken": {"As–Se": 3}}, "neighbours_Å": "As 2.22, Se 2.43, Se 2.43, Se 2.45, Se 2.50", "guest's_Bader_charge_e": 0.25, "cell's_moment_μB": 0, "highest_filled_level": {"over_the_film's_valence_edge_eV": 0.21, "share_on_the_guest": 0.15}, "lowest_empty_level": {"over_the_film's_valence_edge_eV": 1.35, "share_on_the_guest": 0.17}, "film's_strain_energy_eV": 3.17, "atoms_within_3.6_Å_of_the_guest_xyz": "As 1.90 -1.06 0.40; Se -1.14 -0.63 2.05; Se -1.06 -1.66 -1.43; Se 0.25 1.47 -1.94; Se 0.80 1.99 1.30; As 1.75 2.91 -0.68"}, "highest_top": {"distance_from_the_lowest_site_Å": 5.1, "film's_bonds_changed_since_then": {"broken": {"As–Se": 8, "Se–Se": 1}, "made": {"As–As": 1, "As–Se": 10}}, "neighbours_Å": "Se 2.31, Se 2.44, Se 2.46, Se 2.51, Se 2.84, Se 2.86, Se 3.23", "guest's_Bader_charge_e": 0.51, "cell's_moment_μB": 0, "lowest_empty_level": {"over_the_film's_valence_edge_eV": 0.66, "share_on_the_guest": 0.2}, "film's_strain_energy_eV": 5.14, "atoms_within_3.6_Å_of_the_guest_xyz": "Se 1.73 -0.19 -1.52; Se -1.27 1.11 -1.77; Se 0.18 2.26 0.95; Se -0.60 -2.40 -0.39; Se -2.67 0.47 0.85; Se 2.20 -0.80 1.64; Se -1.27 -1.60 2.51; As -2.00 2.70 -0.05"}, "hops": [{"top_eV": 2.85, "top_is": "the highest point of a pull or a band, as no saddle converged", "neighbours_at_the_top_Å": "Se 2.41, As 2.44, Se 2.45, Se 2.52, As 2.63, Se 2.78, Se 2.87", "next_site_eV": 1.19, "neighbours_there_Å": "Se 2.33, As 2.41, Se 2.41, Se 2.53, Se 2.57, As 2.60", "guest_moves_Å": 3.7, "film's_largest_move_Å": 3.7, "lesser_sites_passed": 2}, {"top_eV": 3.21, "top_is": "the highest point of a pull or a band, as no saddle converged", "neighbours_at_the_top_Å": "Se 2.31, Se 2.44, Se 2.46, Se 2.51, Se 2.84, Se 2.86, Se 3.23", "next_site_eV": 1.95, "neighbours_there_Å": "Se 2.31, Se 2.41, Se 2.42, Se 2.51, Se 2.57, Se 2.87", "guest_moves_Å": 3.3, "film's_largest_move_Å": 2.4, "lesser_sites_passed": 9}, {"top_eV": 3.04, "neighbours_at_the_top_Å": "Se 2.32, Se 2.37, Se 2.38, Se 2.44, Se 2.72", "next_site_eV": 1.96, "neighbours_there_Å": "Se 2.42, Se 2.48, Se 2.48, Se 2.50, Se 2.52, Se 2.77", "guest_moves_Å": 1.4, "film's_largest_move_Å": 2.3, "lesser_sites_passed": 1}, {"top_eV": 2.91, "neighbours_at_the_top_Å": "Se 2.42, Se 2.43, Se 2.44, Se 2.52, Se 2.54, As 3.19", "next_site_eV": 1.43, "neighbours_there_Å": "As 2.34, Se 2.47, Se 2.50, Se 2.53, Se 2.54, Se 2.64", "guest_moves_Å": 1.8, "film's_largest_move_Å": 2.3, "lesser_sites_passed": 1}, {"top_eV": 2.46, "top_is": "the highest point of a pull or a band, as no saddle converged", "neighbours_at_the_top_Å": "As 2.34, Se 2.40, Se 2.50, Se 2.52, Se 2.58", "next_site_eV": 0.24, "neighbours_there_Å": "Se 2.34, Se 2.45, Se 2.47, Se 2.55, As 2.59, Se 2.66", "guest_moves_Å": 1.8, "film's_largest_move_Å": 2.1, "lesser_sites_passed": 3}, {"top_eV": 2.45, "top_is": "the highest point of a pull or a band, as no saddle converged", "neighbours_at_the_top_Å": "Se 2.35, Se 2.41, Se 2.50, As 2.51, Se 2.66, Se 2.89", "next_site_eV": 1.14, "neighbours_there_Å": "Se 2.34, Se 2.39, As 2.43, Se 2.44, Se 2.45", "guest_moves_Å": 1.7, "film's_largest_move_Å": 1.3}], "film's_bonds_changed_at_the_end": {"broken": {"As–Se": 17, "As–As": 1, "Se–Se": 1}, "made": {"As–As": 1, "As–Se": 18}}, "lasting_change_in_the_film_eV": 0.48}}}, "doubts": ["Some of these results are doubtful; see the notes after them."], "notes_on_the_results": {"doubts": ["At the highest top in cell 1, the state in r²SCAN, r²SCAN+rVV10, HSE06 and DD-PBE0 has opposite spins on different atoms, but the structure was found without spin.", "The highest top in cell 1 is the highest point of a pull or a band, as no saddle converged, so it's rough.", "At the lowest site in cell 1, the guest binds to or undoes a flaw of the cell's own (As with 4 bonds), which may hold some of the charge, and may be rarer in a real film.", "In cell 1 the guest leaves the film damaged, so a lower way probably exists, which may be a collective one.", "The highest top in cell 2 is the highest point of a pull or a band, as no saddle converged, so it's rough.", "At the lowest site in cell 2, the guest binds to or undoes a flaw of the cell's own (Se with 1 bonds, Se with 3 bonds), which may hold some of the charge, and may be rarer in a real film.", "In cell 2 the guest leaves the film damaged, so a lower way probably exists, which may be a collective one.", "In the single step over the highest top in cell 2, one of the film's atoms moves 2.1 Å, and the guest only 0.4 Å. That may be what frees the guest, or a lower chain may avoid it."]}, "run_times": ["further relaxations at one charge, in r²SCAN at the searches' cutoff, in our DFT code, 2 runs (106 atoms): 156 to 176 s each on one H100.", "a stretch of the search for hops, in r²SCAN at the searches' cutoff, in our DFT code, 4 runs (106 atoms): 355 to 1,301 s each on one H100.", "searches for saddles and their ends with a learned potential, and not DFT, 4 runs (106 atoms): 699 to 908 s each on one shared H100.", "single points in r²SCAN, with the search for lower states, in our DFT code, 8 runs (105 to 106 atoms): 211 to 4,281 s each on 8 vCPUs (AMD EPYC 9755).", "single points in r²SCAN, then r²SCAN+rVV10, then PBEsol, with the search for lower states, in our DFT code, 5 runs (106 atoms): 1,149 to 2,552 s each on 8 vCPUs (AMD EPYC 9755).", "single points in HSE06, then DD-PBE0, with the search for lower states, in our DFT code, 5 runs (106 atoms): 67 to 89 s each on one H100.", "relaxations of the film with the guest taken out, in r²SCAN at the searches' cutoff, in our DFT code, 2 runs (105 atoms): 779 to 914 s each on 4 vCPUs (AMD EPYC 9755)."]}